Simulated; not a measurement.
{"formula": "Ba2SmInSe5", "space_group": "Cmc2_1", "property": "relaxed structure and formation energy", "method": {"name": "r²SCAN+rVV10", "program": "our DFT code", "known_error": "On compounds with a large volume per atom in our tests, it missed measured formation enthalpies by 0.06 eV per atom and volumes by 1.7% on average. Its competing phases and elements may have used any of our builds. Put on one zero, their energies agreed within 0.13 meV per atom in nine of ten, but about one magnetic run in fifty ended in another state."}, "notes": ["A learned potential took the relaxation's first steps, and DFT finished it. No distortion of lower symmetry was looked for, except any that an order of spins or orbitals brings, so the crystal may be unstable against one.", "The hull is built from a list of measured and predicted phases of these elements, in the same method. Most of those were relaxed by a learned potential and then loosely by DFT, which in a few left the potential's cell as it was.", "A label such as Ba1 counts that element's sites, in the structure's order.", "The formation energy is relative to bcc Ba, rhombohedral Sm, fcc In and trigonal Se.", "Our list of phases has no other structure of this formula, so none was compared.", "Sm is calculated as trivalent, with its 4f electrons held in the core, so their moment and levels are left out. Its PAW file is pslibrary's, regenerated with an added f projector that was set by agreement with VASP.", "Holding 4f in the core leaves false steps in formation energy from one lanthanide to the next. The energy above the hull mostly cancels these steps. A frozen 4f shell overstates the lanthanides' contraction. In our r²SCAN tests against measured cells, insulators' volumes were typically 2% too large with Pr or Nd and 1 to 2% too small with Dy to Tm, against 0.5% too large with Y, La or Lu. Sm's empty 4f level may really lie below the conduction band, and narrow the gap.", "The gap in r²SCAN+rVV10 is typically 20 to 30% too narrow, by our tests."], "structure": {"cell": {"a": 4.302, "b": 18.905, "c": 13.325}, "sites": [["Ba", "4a", 0, 0.1164, 0], ["Ba", "4a", 0, 0.1312, 0.3675], ["Sm", "4a", 0, 0.211, 0.6646], ["In", "4a", 0, 0.4486, 0.2449], ["Se", "4a", 0, 0.0481, 0.6322], ["Se", "4a", 0, 0.2909, 0.021], ["Se", "4a", 0, 0.3143, 0.3158], ["Se", "4a", 0, 0.3588, 0.6813], ["Se", "4a", 0, 0.4948, 0.9166]], "relaxed_in": "r²SCAN+rVV10", "before_relaxation": {"source": "a measured one from the Crystallography Open Database", "space_group": "Cmc2_1", "cell": {"a": 4.287, "b": 18.805, "c": 13.25}, "sites": [["Ba", "4a", 0, 0.1162, 0], ["Ba", "4a", 0, 0.1312, 0.3675], ["Sm", "4a", 0, 0.2108, 0.6642], ["In", "4a", 0, 0.4486, 0.2447], ["Se", "4a", 0, 0.0481, 0.6324], ["Se", "4a", 0, 0.291, 0.0208], ["Se", "4a", 0, 0.3143, 0.3153], ["Se", "4a", 0, 0.3588, 0.6814], ["Se", "4a", 0, 0.4948, 0.9163]]}}, "values": {"formation_energy_eV_per_atom": -1.935, "energy_above_hull_meV_per_atom": 0, "band_gap_eV": 1.51, "gap_is_direct": true, "least_direct_gap_eV": 1.51, "density_g_per_cm3": 5.73, "volume_Å3_per_atom": 30.1, "magnetic_order_without_4f_moments": "none", "dimensions_of_bonding": 3, "is_polar": true, "nearest_neighbours_Å": {"In–Se": 2.53, "Sm–Se": 2.8, "Ba–Se": 3.27}, "neighbours": {"Ba1 and Ba2": "8 Se at 3.27 to 3.86 Å [more Se from 4.62 Å]", "Sm": "6 Se at 2.80 to 3.11 Å [SmSe₆ octahedron, uneven bonds, angles 84 to 97°]", "In": "4 Se (1 at 2.53, 2 at 2.62 and 1 at 2.71 Å) [InSe₄, with angles of 95, 103, 110 and 121°]", "Se1": "2 In at 2.62 Å (110° apart), 1 Sm at 3.11 Å and 2 Ba at 3.57 and 3.86 Å", "Se2": "2 Sm at 2.88 Å (97° apart) and 3 Ba at 3.31 Å", "Se3": "1 In at 2.71 Å, 2 Sm at 2.99 Å and 3 Ba (2 at 3.52 and 1 at 3.53 Å)", "Se4": "1 Sm at 2.80 Å and 4 Ba (2 at 3.27 and 2 at 3.29 Å)", "Se5": "1 In at 2.53 Å and 4 Ba (2 at 3.28 and 2 at 3.34 Å)"}, "shortest_distances_of_other_pairs_Å": {"Sm–In": 3.86}, "lowest_mixture_of_other_formulas": [{"formula": "Ba2In2Se5", "space_group": "Pbca", "share_of_atoms": 0.5, "formation_energy_eV_per_atom": -1.519, "structure_is_from": "the Materials Project"}, {"formula": "BaSm2Se4", "space_group": "Pnma", "share_of_atoms": 0.389, "formation_energy_eV_per_atom": -2.311, "structure_is_from": "the Materials Project"}, {"formula": "BaSe", "space_group": "Fm-3m", "share_of_atoms": 0.111, "formation_energy_eV_per_atom": -2.395, "structure_is_from": "the Materials Project"}], "energy_above_that_mixture_meV_per_atom": -11}, "measured": ["Measured at 153 K: a = 4.287 Å, b = 18.805 Å and c = 13.250 Å (Yin et al., Inorganic Chemistry, 2012; COD 4329520). The relaxed volume is 1.4% larger. In the measured cell, the relaxed fractional coordinates put every atom within 0.01 Å of its measured place.", "Measured: volume 29.67 Å³/atom (153 K, diffraction)."], "notes_on_the_results": {"notes": ["Through its 8 Se, Ba1 shares faces with 3 Ba, edges with 3 Ba, 3 Sm and 2 In, and corners with 4 Ba, 3 Sm and 2 In. Through its 8 Se, Ba2 shares faces with 3 Ba and 1 Sm, edges with 3 Ba and 2 Sm, and corners with 4 Ba, 2 Sm and 5 In. Through its 6 Se, Sm shares a face with 1 Ba, edges with 5 Ba, 2 Sm and 2 In, and corners with 5 Ba. Through its 4 Se, In shares edges with 2 Ba and 2 Sm, and corners with 7 Ba and 2 In (In–Se–In 110°).", "The relaxed crystal is itself among the listed phases, one from the Materials Project, and the Materials Project or the COD lists a sample in its space group.", "No moments survive from a start with parallel spins.", "The band gap is direct, at Γ."]}, "run_times": {"relaxation_and_ground_state": ["The learned potential PET-OMat, first guess at the structure, which DFT may not use (18 atoms): 9 s on 4 vCPUs (AMD EPYC).", "Our DFT code, r²SCAN+rVV10 single point (18 atoms, 20 k-points, spin-polarised): 37 s on 4 vCPUs (AMD EPYC).", "Our DFT code, r²SCAN+rVV10 single point (18 atoms, 80 k-points): 14 s on 16 vCPUs (AMD EPYC).", "Our DFT code, r²SCAN+rVV10 relaxation (18 atoms, 20 k-points, 6 steps): 26 s on 16 vCPUs (Intel Xeon).", "Our DFT code, r²SCAN+rVV10 single point with band energies (18 atoms, 20 k-points, bands at 48 k-points): 26 s on 16 vCPUs (AMD EPYC).", "Our DFT code, r²SCAN+rVV10 single point with band energies (18 atoms, 20 k-points, bands at 4 k-points): 20 s on 4 vCPUs (AMD EPYC).", "Together these used 22 vCPU-minutes."]}}